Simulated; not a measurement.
{"reaction": "RhF3 + H2 → RhHF2 + HF", "what": "Exchange of F in rhodium trifluoride with H2, in the gas", "about": "Each species is calculated as one uncharged molecule in vacuum, in its lowest form found, whatever its form in a real solid, liquid or vapour. Molecules are chosen to fill series, and some have never been made.", "series": ["Exchange of F in MF3 with H2, in the gas", "Exchange of X in RhX3 with H2, in the gas", "Exchange of F in RhF3 with a co-reactant, in the gas"], "method": {"program": "The DFT code, in Gaussian basis sets, with all electrons and scalar relativity (X2C).", "structures": "Shapes, conformers and spins were searched with the learned potential OrbMol-v2. The lowest few of each spin were then relaxed in PBE0-D3(BJ), which also gave the harmonic vibrations. That used x2c-TZVPPall on C and H, and the energies' basis on other atoms.", "energies": "Single points on those structures, each with a search for lower electronic states, in x2c-TZVPPall (quadruple zeta from K on) with added diffuse functions, and with no counterpoise correction. Open shells are unrestricted, and so is a singlet where that lowers it. Each species has the spin that is lowest in ωB97M-V, which is the main method. ωB97M(2) is a double hybrid. Its second-order term can fail badly for a partly filled d shell, above all in the first row.", "CCSD(T)": "On restricted Hartree–Fock orbitals, in x2c-TZVPPall, plus MP2's change on going to x2c-QZVPPall with added diffuse functions. Hf to Hg instead have cc-pwCVTZ-PP and cc-pwCVQZ-PP, with core potentials. The valence is correlated, with any shells just under it, and the rest is frozen. It isn't extrapolated to a complete basis. Where CCSD(T)'s reference wasn't Hartree–Fock's lowest determinant, both runs of MP2 kept that reference, by maximum overlap. ", "thermal_terms": "An ideal gas at 1 bar, of rigid rotors with PBE0-D3(BJ)'s unscaled harmonic vibrations. The entropy of modes under about 100 cm⁻¹ is damped by Grimme's formula. Only one conformer counts, so entropies and free energies of floppy molecules are rough. All the methods share these terms, and the spin–orbit shift.", "charges_and_bond_orders": "Intrinsic charges and spin populations come from the DFT code's own form of intrinsic atomic orbitals, and bond orders are Wiberg–Mayer indices in similar orbitals.", "spin_orbit_coupling": "Its shift is that of self-consistent two-component PBE0, in a triple-zeta basis with spin–orbit core potentials on heavy atoms. A light degenerate radical has its first-order lowering instead, and a free F, Cl or Br atom has its hydride's shift plus that lowering (an atom's from the DFT code's built-in PBE atom)."}, "check_against_measurements": "This reaction counts as unchecked, as the check had too few cases like it. On 30 measured exchange enthalpies (nearly all the mean, per ligand, of replacing all of a centre's halides, methyls or hydrides with HF or water), ωB97M-V is off by a mean of 5 kJ/mol (11%), and passes the marks that were set beforehand.", "check_of_the_search": "Of 139 random reactions that were searched again, with 2.5 times the effort and other random starts, 0 of 263 species and 2 of 32 saddles came out over 4 kJ/mol lower. The largest fall in a barrier was 41 kJ/mol (13%). The reaction enthalpies moved by a mean of 0.1 kJ/mol (0.04%). That leaves out 1 whose repeat hadn't ended.", "doubts": ["Some of these results are doubtful; see the notes after them."], "products_less_reactants": {"enthalpy_at_298_K_kJ_per_mol": {"ωB97M-V": -94.2, "PBE0-D3(BJ)": -91.3, "r²SCAN-D4": -66.3, "ωB97M(2)": -85.7, "CCSD(T)": -103.5}, "agreement": "The 5 values agree on its sign. They span 37 kJ/mol, or 39% of ωB97M-V's.", "its_parts_kJ_per_mol": {"ωB97M-V electronic energy": -103.2, "spin–orbit shift": 0.7, "PBE0-D3(BJ) zero-point energy": 9.7, "heating to 298 K": -1.4}, "PBE0-D3(BJ)_entropy_at_298_K_J_per_mol_K": 18, "ωB97M-V_Gibbs_energy_at_1_bar_kJ_per_mol": {"298 K": -100, "500 K": -103, "700 K": -106}, "D3(BJ)_dispersion's_part_of_PBE0's_value_kJ_per_mol": 0.3}, "barrier": {"path": "One step, in the reactant's spin, in which one molecule of the co-reactant binds to the centre, and passes a hydrogen to the leaving ligand's donor atom. No other mechanism was searched, and one may be faster. Oxidative addition followed by reductive elimination, a common path on a centre with d electrons to spare, wasn't searched.", "search": "It's the lowest found in 16 tries with the learned potential OrbMol-v2, refined in PBE0-D3(BJ). It was followed downhill to both sides in PBE0-D3(BJ) too.", "check_against_measurements": "This kind of step is unchecked, as the check had no such case. A check on 9 measured activation energies (of β-hydride elimination from alkyls of B, Al and Ga, and of the decay of SiH4, Si2H6 and GeH4) missed its marks, as only 5 gave a saddle in PBE0. With ωB97M-V added for such saddles, 9 of the same cases give one, and ωB97M-V is off by a mean of 10 kJ/mol (6.3%), and most on Si2H6, whose saddle lies under its products. Its changes between like molecules are 83% off, and too few are clear for a verdict.", "from_the_separate_reactants_to_the_saddle_without_tunnelling": {"enthalpy_at_298_K_kJ_per_mol": {"ωB97M-V": 26.5, "PBE0-D3(BJ)": 16.7, "r²SCAN-D4": 20.4, "ωB97M(2)": 31.5, "CCSD(T)": 29.7}, "agreement": "The 5 values agree on its sign. They span 15 kJ/mol, or 56% of ωB97M-V's.", "its_parts_kJ_per_mol": {"ωB97M-V electronic energy": 23.9, "spin–orbit shift": -0.9, "PBE0-D3(BJ) zero-point energy": 11.2, "heating to 298 K": -7.7}, "PBE0-D3(BJ)_entropy_at_298_K_J_per_mol_K": -119, "ωB97M-V_Gibbs_energy_at_1_bar_kJ_per_mol": {"298 K": 62, "500 K": 87, "700 K": 112}, "D3(BJ)_dispersion's_part_of_PBE0's_value_kJ_per_mol": -2.6}, "saddle_in_PBE0-D3(BJ)": {"imaginary_wavenumber_cm⁻¹": 1047, "breaking": [{"bond": "H–H", "length_Å": 0.983, "order": 0.46}, {"bond": "Rh–F", "length_Å": 2.026, "order": 0.35}], "forming": [{"bond": "F–H", "length_Å": 1.254, "order": 0.3}, {"bond": "Rh–H", "length_Å": 1.743, "order": 0.34}], "moving_hydrogen's_intrinsic_charge_e": 0.28, "centre's_intrinsic_charge_e": 1.42, "atoms_Å": "Rh 0.000 0.000 0.000; F -0.286 1.103 -1.465; F -1.593 0.288 0.879; F 1.847 -0.694 -0.459; H 0.561 -1.100 1.231; H 1.318 -1.099 0.603"}}, "rates": {"method": "Transition-state theory for this one path, with no tunnelling or recrossing, for a free precursor molecule in 100 Pa of the co-reactant. It's capped where the step or its reverse would outrun the collisions of hard spheres 5 Å across. Oxidative addition followed by reductive elimination, a common path on a centre with d electrons to spare, wasn't searched. It's the forward rate alone, in the high-pressure limit, so a small molecule at a reactor's pressure can be far slower, and a surface far faster. The rates aren't checked against measurements, and an error of 10 kJ/mol changes one 8-fold at 300 °C. The methods share their entropies, whose error can be tenfold too, and isn't in the spread.", "200 °C": {"log10_of_the_rate_per_s": {"ωB97M-V": 0.8, "PBE0-D3(BJ)": 1.9, "r²SCAN-D4": 1.5, "ωB97M(2)": 0.2, "CCSD(T)": 0.4}, "spread_across_methods_in_powers_of_ten": 1.6, "in_ωB97M-V": {"set_by": "the saddle", "ΔH_kJ_per_mol": 24, "log10_of_the_prefactor_of_exp(−ΔH/RT)_per_s": 3.4}}, "300 °C": {"log10_of_the_rate_per_s": {"ωB97M-V": 1.3, "PBE0-D3(BJ)": 2.2, "r²SCAN-D4": 1.9, "ωB97M(2)": 0.9, "CCSD(T)": 1.0}, "spread_across_methods_in_powers_of_ten": 1.3, "in_ωB97M-V": {"set_by": "the saddle", "ΔH_kJ_per_mol": 23, "log10_of_the_prefactor_of_exp(−ΔH/RT)_per_s": 3.4}}, "400 °C": {"log10_of_the_rate_per_s": {"ωB97M-V": 1.7, "PBE0-D3(BJ)": 2.5, "r²SCAN-D4": 2.2, "ωB97M(2)": 1.3, "CCSD(T)": 1.4}, "spread_across_methods_in_powers_of_ten": 1.1, "in_ωB97M-V": {"set_by": "the saddle", "ΔH_kJ_per_mol": 22, "log10_of_the_prefactor_of_exp(−ΔH/RT)_per_s": 3.4}}}, "species": [{"species": "RhF3", "name": "rhodium trifluoride", "formula": "F3Rh", "spin": "triplet", "⟨S²⟩_in_ωB97M-V": 2.009, "spins_tried": ["singlet", "triplet", "quintet"], "electronic_energies_of_other_low_spins_over_this_one_kJ_per_mol": {"broken-symmetry singlet (a mixture of spins, with ⟨S²⟩ = 1.00 in ωB97M-V)": {"ωB97M-V": 34.6, "PBE0-D3(BJ)": 34.7, "r²SCAN-D4": 35.4, "ωB97M(2)": 35.2}}, "starts_relaxed": {"by the learned potential": 54, "by DFT, until clearly higher": 15}, "in_PBE0-D3(BJ)": {"bonds_to_the_centre": [{"ligand": "F", "count": 1, "distances_Å": {"Rh–F": 1.845}, "bond_order": 0.76, "relaxed_force_constant_N_per_m": 379, "ligand's_intrinsic_charge_e": -0.47}, {"ligand": "F", "count": 2, "distances_Å": {"Rh–F": 1.81}, "bond_order": 0.74, "relaxed_force_constant_N_per_m": 459, "ligand's_intrinsic_charge_e": -0.48}], "angles_degrees": {"F–Rh–F": [98, 163]}, "centre's_charge_e": {"intrinsic": 1.44, "Bader": 1.58}, "centre's_intrinsic_spin_population": 1.53, "dipole_moment_D": 2.39, "highest_filled_level_eV": -9.05, "orbital_gap_eV": 3.88, "zero_point_energy_kJ_per_mol": 15.4, "entropy_at_298_K_J_per_mol_K": 317, "strongest_harmonic_infrared_bands_[cm⁻¹,km/mol]": [[154, 5], [183, 14], [202, 13], [620, 89], [727, 248]], "atoms_Å": "Rh 0.000 0.000 0.000; F -0.444 1.003 -1.483; F -1.561 0.158 0.903; F 1.688 -0.445 -0.477"}}, {"species": "H2", "name": "hydrogen", "formula": "H2", "smiles": "[H][H]", "spin": "singlet"}, {"species": "RhHF2", "name": "difluorohydridorhodium", "formula": "HF2Rh", "spin": "triplet", "⟨S²⟩_in_ωB97M-V": 2.008, "spins_tried": ["singlet", "triplet", "quintet"], "electronic_energies_of_other_low_spins_over_this_one_kJ_per_mol": {"broken-symmetry singlet (a mixture of spins, with ⟨S²⟩ = 0.98 in ωB97M-V)": {"ωB97M-V": 31.2, "PBE0-D3(BJ)": 30.8, "r²SCAN-D4": 31.3, "ωB97M(2)": 31.1}}, "starts_relaxed": {"by the learned potential": 42, "by DFT, until clearly higher": 15}, "in_PBE0-D3(BJ)": {"bonds_to_the_centre": [{"ligand": "H", "count": 1, "distances_Å": {"Rh–H": 1.531}, "bond_order": 0.88, "relaxed_force_constant_N_per_m": 270, "ligand's_intrinsic_charge_e": 0.01}, {"ligand": "F", "count": 2, "distances_Å": {"Rh–F": 1.837}, "bond_order": 0.68, "relaxed_force_constant_N_per_m": 382, "ligand's_intrinsic_charge_e": -0.53}], "angles_degrees": {"F–Rh–F": [172], "F–Rh–H": [87, 101]}, "centre's_charge_e": {"intrinsic": 1.05, "Bader": 1.13}, "centre's_intrinsic_spin_population": 1.68, "dipole_moment_D": 0.36, "highest_filled_level_eV": -8.24, "orbital_gap_eV": 3.49, "zero_point_energy_kJ_per_mol": 26.6, "entropy_at_298_K_J_per_mol_K": 292, "strongest_harmonic_infrared_bands_[cm⁻¹,km/mol]": [[173, 19], [188, 11], [536, 12], [661, 24], [718, 205]], "atoms_Å": "Rh 0.000 0.000 0.000; H -0.520 0.788 -1.205; F -1.645 0.276 0.769; F 1.699 -0.406 -0.544"}}, {"species": "HF", "name": "hydrogen fluoride", "formula": "HF", "smiles": "F", "spin": "singlet"}], "notes_on_the_results": {"doubts": ["The DFT code warned of RhF3 in CCSD(T) (reference not lowest), so that method's value is less sure.", "CCSD(T) is unsure for RhHF2, whose T1 diagnostic is 0.050.", "The DFT code warned of RhHF2 in CCSD(T) (reference not lowest), so that method's value is less sure."]}, "run_times": ["search over shapes, conformers and spins, with the learned potential OrbMol-v2, 4 runs (2 to 4 atoms): 10 to 25 s each on 4 vCPUs (AMD EPYC).", "PBE0-D3(BJ) relaxations and vibrations, in the DFT code, 4 runs (2 to 4 atoms): 3 to 1,606 s each on 4 vCPUs (AMD EPYC).", "single points in four functionals, with PBE0's charges and bond orders, in the DFT code, 7 runs (2 to 6 atoms): 9 to 145 s each on 4 vCPUs (AMD EPYC).", "PBE0 single points without and with spin–orbit coupling, in the DFT code, 5 runs (2 to 6 atoms): 3 to 40 s each on 4 vCPUs (AMD EPYC).", "CCSD(T) in a triple-zeta basis, and MP2 in a quadruple-zeta one, in the DFT code, 5 runs (4 to 6 atoms): 102 to 531 s each on 8 vCPUs (AMD EPYC, Intel Xeon).", "CCSD(T) in a triple-zeta basis, and MP2 in a quadruple-zeta one, in the DFT code, 2 runs (2 atoms): 3 s each on 4 vCPUs (AMD EPYC).", "search for the saddle point, with the learned potential OrbMol-v2 (6 atoms): 58 s on 4 vCPUs (AMD EPYC).", "PBE0-D3(BJ) saddle search and vibrations, in the DFT code (6 atoms): 658 s on 4 vCPUs (AMD EPYC)."]}